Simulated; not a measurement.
{"formula": "BaEu2ZnO5", "space_group": "Pnma", "property": "formation and cohesive energy", "units": {"formation energy": "eV per atom", "cohesive energy": "eV per atom"}, "notes": ["The measured volume is a single paper's, mostly at room temperature, and other papers' can differ from it by 1 or 2%.", "These energies are for 0 K, without zero-point motion, and without spin–orbit coupling unless their method names it.", "The starting structure is a measured one from the Crystallography Open Database, with 36 atoms in the primitive cell.", "Each ground state has the lowest of a few collinear magnetic orders, which needn't be the real crystal's.", "A method without structure_from relaxed the crystal itself. Its time sums all of its runs on this crystal, with any search of magnetic orders. A method with structure_from starts from that ground state, whose runs its time leaves out, and so does one with relaxed_again_from, which then relaxes the crystal by its own method. Runs on elements and free atoms, which many crystals share, are mostly left out too. Machines differ, so like runs' times can differ severalfold. K-points are counted before symmetry."], "notes_on_several_methods": [{"methods": ["LDA", "BLYP", "PBE", "PBEsol", "revPBE", "RPBE", "PBE+D3", "revPBE+D3"], "note": "The ground state's runs didn't search the filling of the open d or f shell, so a state of lower energy, perhaps with a gap, may have been missed."}], "calculated": {"the local density approximation": [{"method": "LDA", "program": "dft", "notes": ["Its PAW files were made for PBE, and in tests two programs' LDA formation energies typically differed by 0.01 eV per atom, and by 0.02 in oxides."], "values": {"formation energy": -2.871}, "volume_above_measured_percent": -5.6, "magnetic_order": "ferromagnetic", "vCPU_hours": 4.6, "longest_run": "LDA single point with band energies (36 atoms, 180 k-points, bands at 4 k-points, spin-polarised): 3.1 min on 16 vCPUs (Intel Xeon)"}], "GGAs": [{"method": "BLYP", "program": "dft", "values": {"formation energy": -2.574}, "volume_above_measured_percent": 6.9, "magnetic_order": "ferromagnetic", "vCPU_hours": 3.8, "longest_run": "BLYP relaxation (36 atoms, 105 k-points, spin-polarised, 7 steps): 90 s on 16 vCPUs (Intel Xeon)"}, {"method": "PBE", "program": "dft", "values": {"formation energy": -2.474}, "volume_above_measured_percent": 2.5, "magnetic_order": "ferromagnetic", "vCPU_hours": 5.4, "longest_run": "PBE relaxation (72 atoms, 90 k-points, spin-polarised, 6 steps): 4.4 min on 16 vCPUs (AMD EPYC)"}, {"method": "PBEsol", "program": "dft", "values": {"formation energy": -2.596}, "volume_above_measured_percent": -2.3, "magnetic_order": "ferromagnetic", "vCPU_hours": 4.1, "longest_run": "PBEsol relaxation (72 atoms, 54 k-points, spin-polarised, 4 steps): 1.7 min on 16 vCPUs (AMD EPYC)"}, {"method": "revPBE", "program": "dft", "values": {"formation energy": -2.304}, "volume_above_measured_percent": 5.2, "magnetic_order": "ferromagnetic", "vCPU_hours": 5.0, "longest_run": "revPBE relaxation (72 atoms, 90 k-points, spin-polarised, 7 steps): 3.6 min on 16 vCPUs (AMD EPYC)"}, {"method": "RPBE", "program": "dft", "values": {"formation energy": -2.281}, "volume_above_measured_percent": 6.3, "magnetic_order": "ferromagnetic", "vCPU_hours": 5.5, "longest_run": "RPBE relaxation (72 atoms, 90 k-points, spin-polarised, 7 steps): 7.1 min on 16 vCPUs (AMD EPYC)"}], "GGAs with dispersion forces": [{"method": "PBE+D3", "program": "dft", "values": {"formation energy": -2.583}, "volume_above_measured_percent": 0.1, "magnetic_order": "ferromagnetic", "vCPU_hours": 4.5, "longest_run": "PBE+D3 single point with band energies (36 atoms, 180 k-points, bands at 107 k-points, spin-polarised): 2.1 min on 16 vCPUs (AMD EPYC)"}, {"method": "revPBE+D3", "program": "dft", "values": {"formation energy": -2.507}, "volume_above_measured_percent": 0.5, "magnetic_order": "ferromagnetic", "vCPU_hours": 4.2, "longest_run": "revPBE+D3 relaxation (72 atoms, 90 k-points, spin-polarised, 5 steps): 2.8 min on 16 vCPUs (AMD EPYC)"}], "meta-GGAs": [{"method": "r²SCAN", "program": "dft", "values": {"formation energy": -2.753, "cohesive energy": 5.21}, "volume_above_measured_percent": 0.0, "magnetic_order": "ferromagnetic", "vCPU_hours": 8.1, "longest_run": "r²SCAN single point (72 atoms, 48 k-points, spin-polarised): 2.0 min on 16 vCPUs (AMD EPYC)"}, {"method": "r²SCAN+D3", "program": "dft", "values": {"formation energy": -2.808}, "volume_above_measured_percent": -1.1, "magnetic_order": "ferromagnetic", "vCPU_hours": 8.2, "longest_run": "r²SCAN+D3 single point (36 atoms, 96 k-points, spin-polarised): 1.8 min on 16 vCPUs (Intel Xeon)"}, {"method": "r²SCAN+D4", "program": "dft", "values": {"formation energy": -2.806}, "volume_above_measured_percent": -0.8, "magnetic_order": "ferromagnetic", "vCPU_hours": 9.5, "longest_run": "r²SCAN+D4 single point (72 atoms, 48 k-points, spin-polarised): 6.0 min on 16 vCPUs (Intel Xeon)"}, {"method": "r²SCAN+rVV10", "program": "dft", "values": {"formation energy": -2.835, "cohesive energy": 5.38}, "volume_above_measured_percent": -1.3, "magnetic_order": "ferromagnetic, undecided", "vCPU_hours": 8.1, "longest_run": "r²SCAN+rVV10 single point (72 atoms, 48 k-points, spin-polarised): 3.1 min on 16 vCPUs (AMD EPYC)"}], "hybrid functionals": [{"method": "B3LYP", "program": "dft", "values": {"formation energy": -2.707}, "volume_above_measured_percent": 3.1, "magnetic_order": "antiferromagnetic", "vCPU_hours": 27, "longest_run": "B3LYP single point (72 atoms, 2 k-points, spin-polarised): 12 min on 32 vCPUs (AMD EPYC)", "notes_on_the_results": {"notes": ["Its formation energy is from bcc Ba (space group Im-3m), distorted bcc Eu (space group Cmme, antiferromagnetic in the lowest state that our search found in B3LYP), hcp Zn (space group P6_3/mmc) and O₂ molecules."]}}, {"method": "HSE06", "program": "dft", "values": {"formation energy": -2.571}, "volume_above_measured_percent": -0.5, "magnetic_order": "antiferromagnetic", "vCPU_hours": 22, "longest_run": "HSE06 single point (72 atoms, 2 k-points, spin-polarised): 12 min on 32 vCPUs (AMD EPYC)", "notes_on_the_results": {"notes": ["Its formation energy is from bcc Ba (space group Im-3m), distorted bcc Eu (space group Cmme, antiferromagnetic in the lowest state that our search found in HSE06), hcp Zn (space group P6_3/mmc) and O₂ molecules."]}}, {"method": "HSE06+D3", "program": "dft", "values": {"formation energy": -2.736}, "volume_above_measured_percent": -3.5, "magnetic_order": "antiferromagnetic", "vCPU_hours": 28, "longest_run": "HSE06+D3 single point (72 atoms, 2 k-points, spin-polarised): 20 min on 32 vCPUs (Intel Xeon)", "notes_on_the_results": {"notes": ["Its formation energy is from bcc Ba (space group Im-3m), distorted bcc Eu (space group Cmme, antiferromagnetic in the lowest state that our search found in HSE06+D3), hcp Zn (space group P6_3/mmc) and O₂ molecules."]}}, {"method": "HSEsol", "program": "dft", "values": {"formation energy": -2.692}, "volume_above_measured_percent": -3.3, "magnetic_order": "antiferromagnetic", "vCPU_hours": 176, "longest_run": "HSEsol relaxation (72 atoms, 2 k-points, spin-polarised, 9 steps): 3.4 h on 32 vCPUs (Intel Xeon)", "notes_on_the_results": {"notes": ["Its formation energy is from bcc Ba (space group Im-3m), distorted bcc Eu (space group Cmme, antiferromagnetic in the lowest state that our search found in HSEsol), hcp Zn (space group P6_3/mmc) and O₂ molecules."]}}, {"method": "PBE0", "program": "dft", "values": {"formation energy": -2.598}, "volume_above_measured_percent": -0.4, "magnetic_order": "antiferromagnetic", "vCPU_hours": 30, "longest_run": "PBE0 single point (72 atoms, 2 k-points, spin-polarised): 17 min on 32 vCPUs (AMD EPYC)", "notes_on_the_results": {"notes": ["Its formation energy is from bcc Ba (space group Im-3m), distorted bcc Eu (space group Cmme, antiferromagnetic in the lowest state that our search found in PBE0), hcp Zn (space group P6_3/mmc) and O₂ molecules."]}}, {"method": "r²SCAN0", "program": "dft", "values": {"formation energy": -2.796}, "volume_above_measured_percent": -1.4, "magnetic_order": "antiferromagnetic", "vCPU_hours": 34, "longest_run": "r²SCAN0 single point (72 atoms, 2 k-points, spin-polarised): 32 min on 32 vCPUs (Intel Xeon)", "notes_on_the_results": {"notes": ["Its formation energy is from bcc Ba (space group Im-3m), distorted bcc Eu (space group Cmme, antiferromagnetic in the lowest state that our search found in r²SCAN0), hcp Zn (space group P6_3/mmc) and O₂ molecules."]}}, {"method": "r²SCANh", "program": "dft", "values": {"formation energy": -2.768}, "volume_above_measured_percent": -0.8, "magnetic_order": "antiferromagnetic", "vCPU_hours": 28, "longest_run": "r²SCANh single point (72 atoms, 2 k-points, spin-polarised): 24 min on 32 vCPUs (Intel Xeon)", "notes_on_the_results": {"notes": ["Its formation energy is from bcc Ba (space group Im-3m), distorted bcc Eu (space group Cmme, antiferromagnetic in the lowest state that our search found in r²SCANh), hcp Zn (space group P6_3/mmc) and O₂ molecules."]}}]}}